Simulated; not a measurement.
{"formula": "Ca2PF", "space_group": "Pmmn", "property": "band gap", "method": {"name": "HSE06, without phonons or spin–orbit coupling, but for the values that name the coupling", "program": "dft", "known_error": "In our tests on 150 semiconductors to which it gave 1 to 4 eV, HSE06 missed the measured gap by 0.3 eV on average, and was up to about 1 eV too narrow in ionic ones."}, "notes": ["Coordinates of k are in the reciprocal axes of the conventional cell."], "values": {"band_gap_eV": 1.89, "gap_type": "indirect, but nearly direct", "valence_top_at": "zone-boundary point k = (0, 0, 0.5)", "conduction_bottom_at": "Γ", "least_direct_gap_eV": 1.91, "least_direct_gap_at": "Γ", "band_gap_with_spin_orbit_eV": 1.89}, "structure": {"origin_choice": 2, "cell": {"a": 3.884, "b": 4.278, "c": 10.206}, "sites": [["Ca", "2a", 0.25, 0.25, 0.1112], ["Ca", "2b", 0.25, 0.75, 0.3855], ["P", "2a", 0.25, 0.25, 0.8228], ["F", "2a", 0.25, 0.25, 0.4709]], "relaxed_in": "r²SCAN", "starting_structure": "a calculated one from the Alexandria database"}, "ground_state": {"method": "r²SCAN", "program": "dft", "energy_above_hull_meV_per_atom": 23, "band_gap_eV": 1.44, "magnetic_order": "none"}, "notes_on_the_results": {"notes": ["Spin–orbit coupling doesn't change the gap in r²SCAN on this structure, and so is taken not to change HSE06's."]}, "run_times": {"this_property": ["HSE06 single point with band energies (8 atoms, 147 k-points, bands at 7 k-points): 21 s on 16 vCPUs (AMD EPYC).", "r²SCAN+SOC single point with band energies (8 atoms, 60 k-points, with a search for the band edges over many further k-points): 10 s on 16 vCPUs (AMD EPYC).", "Together these used 8.3 vCPU-minutes.", "Of these, the runs added for a study of the band edges with spin–orbit coupling (methods run: r²SCAN+SOC) used 2.7 vCPU-minutes.", "A calculation may also rest on runs that weren't added for it."]}}